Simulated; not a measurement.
{"formula": "ZrO2", "space_group": "P4_2/nmc", "property": "surface energy and band edges", "of": {"face": "(1 0 0)", "termination": "ZrO2, with ZrO2 at 1.80 Å beneath it as cut"}, "method": {"name": "r²SCAN on a slab, with HSE06 for the band edges that are marked so", "program": "dft", "known_error": "In our tests on ten faces, ionisation energies were on average 0.4 eV off in HSE06 and 0.8 in r²SCAN, and up to 1.1 and 1.7 too low (MgO), and seven faces' affinities 0.3 and 0.4 eV off on average, and up to 0.9 and 1.2; the surface energy is untested."}, "notes": ["The band edges are the crystal's own, and leave out the face's states in the gap.", "The cut breaks 21.2 Zr–O (2.07 to 2.40 Å) bonds per nm², for the two new faces together.", "The slab is bare and stoichiometric. A learned potential (PET-OMat) chose its cut and starting positions, from which r²SCAN relaxed it, with its middle held. A reconstruction may have been missed.", "The remaining notes are on the crystal's structure and ground state.", "The gap in r²SCAN is typically 20 to 30% too narrow, by our tests."], "caution": "Some of these results are doubtful; see the notes after them.", "structure": {"origin_choice": 2, "cell": {"a": 3.601, "c": 5.228}, "sites": [["Zr", "2a", 0.75, 0.25, 0.75], ["O", "4d", 0.25, 0.25, 0.0532]], "relaxed_in": "r²SCAN", "starting_structure": "a calculated one from the Materials Project", "slab": {"atoms": 36, "thickness_A": 21.6, "surface_cell": {"a": 3.6, "b": 5.23, "gamma": 90.0}}}, "values": {"surface_energy_J_per_m2": 1.44, "ionisation_energy_eV": 5.98, "electron_affinity_eV": 1.38, "ionisation_energy_hse06_eV": 6.64, "electron_affinity_hse06_eV": 0.93, "gap_at_face_eV": 3.93, "filled_surface_states_above_valence_top_eV": 0.13, "empty_surface_states_below_conduction_bottom_eV": 0.54, "tensile_surface_stress_averaged_over_directions_N_per_m": 2.5, "outer_atoms_move_out_from_slab_middle_A": {"Zr": -0.19, "O": 0.14}}, "measured": ["Measured on ZrO2 (phase not stated): electron affinity 2.4 eV.", "Measured on ZrO2 (tetragonal, P42/nmc): mean surface energy 0.9 J/m² (powder, nanostructure, surface enthalpy, nanocrystalline, area from XRD crystallite size, oxide melt solution calorimetry).", "Measured on ZrO2 (tetragonal, P42/nmc): mean surface energy 0.9 J/m² (nanostructure, surface enthalpy, nanocrystalline samples, area from XRD crystallite size, oxide melt solution calorimetry)."], "ground_state": {"method": "r²SCAN", "program": "dft", "energy_above_hull_meV_per_atom": 27, "magnetic_order": "none"}, "notes_on_the_results": {"notes": ["Relaxing moves O atoms by up to 1.0 Å, so the values are of a face that has rearranged, and may no longer end as it was cut.", "The surface energy isn't converged with thickness: a thinner slab gives 1.62 J/m².", "The surface stress isn't converged with thickness: a thinner slab gives 3.9 N/m.", "Another cut of this face gives 1.42 J/m².", "The remaining notes are on the crystal's structure and ground state.", "The crystal lies 27 meV per atom above another structure of this formula, a measured one (COD 2300296) in space group P2_1/c."]}, "run_times": {"this_property": ["The learned potential PET-OMat, first guess at the structure, which DFT may not use (6 atoms): 9 s on 4 vCPUs (Intel Xeon).", "The learned potential PET-OMat, screening and relaxations of candidate slabs, 3 runs (at most 128 atoms): from 31 s (1 face) to 3.5 min (12 faces) on 16 vCPUs (Intel Xeon), summing to 4.7 min.", "r²SCAN relaxation in a fixed cell, 7 runs (cell with vacuum): from 17 s (24 atoms, 20 k-points, 6 steps) to 8.4 min (72 atoms, 10 k-points, 7 steps) on 16 vCPUs, summing to 21 min.", "r²SCAN relaxation in a fixed cell (18 atoms, 25 k-points, cell with vacuum, 4 steps): 50 s on 4 vCPUs (Intel Xeon).", "r²SCAN single point, 4 runs (cell with vacuum): from 25 s (60 atoms, 12 k-points) to 2.0 min (72 atoms, 12 k-points) on 16 vCPUs, summing to 4.5 min.", "r²SCAN single point, 12 runs: from 2 s (6 atoms, 180 k-points) to 2.2 min (48 atoms, 12 k-points, cell with vacuum) on 4 vCPUs (Intel Xeon), summing to 5.8 min.", "r²SCAN single point with band energies, 4 runs (cell with vacuum): from 12 s (24 atoms, 36 k-points, bands at 39 k-points) to 3.5 min (84 atoms, 12 k-points, bands at 21 k-points) on 16 vCPUs (AMD EPYC), summing to 7.0 min.", "r²SCAN single point with band energies, 2 runs (6 atoms, bands at 1 k-point): 3 s (72 k-points) and 3 s (108 k-points) on 4 vCPUs (Intel Xeon).", "HSE06 single point with band energies (6 atoms, 72 k-points, bands at 3 k-points): 23 s on 16 vCPUs (Intel Xeon).", "HSE06 single point, 4 runs (cell with vacuum): from 61 s (18 atoms, 16 k-points) to 15 min (48 atoms, 8 k-points) on 16 vCPUs, summing to 24 min.", "Together these used 17 vCPU-hours.", "These runs were for 4 cuts of its faces together."]}}